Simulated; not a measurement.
{"series": "Defects between the atoms in BeO, at a charge of +1, as scatterers of heat", "what_changes": "the guest", "about": "These values are gathered from the members' own records, and the series may have further members that aren't given here. A pair of members is compared in the methods that have both. The methods disagree on it if two put it in opposite orders, each by more than any stated margin, and it's otherwise too close to tell if one is within that margin. Signs are counted likewise. A percentage is null where the mean size is within the margin. Agreement between methods doesn't show that they're right.", "quantities": [{"quantity": "the thermal resistivity that 1e20 defects per cm³ add at 300 K, in m K/kW", "methods_and_checks": ["Each value is from VASP's force constants in that method, our T-matrix for one defect, and phono3py's Boltzmann equation, with our own sum over the three lowest branches. HSE06 and PBEsol take part of their force constants from r²SCAN, so the three aren't independent. Scattering by free carriers is left out, and for dopants that give them the measured added resistivity is typically four times r²SCAN's. For other impurities r²SCAN's is typically off by a factor of 1.6, either way. Both missed our pass mark of 1.5. Defects nearly always lower the conductivity, so the tally of signs says little here."], "members": [{"member": "H", "note": "It's rough in every method, for a reason that its own record gives.", "r²SCAN": 3.36, "HSE06": 3.11, "PBEsol": 3.18}, {"member": "Li", "r²SCAN": 1.52, "HSE06": 1.36, "PBEsol": 1.31}], "agreement": {"all methods": {"on_each_member's_sign": {"agree": 2, "disagree": 0}, "on_each_pair's_order": {"agree": 1, "disagree": 0}}, "HSE06 against r²SCAN": {"on_each_member's_sign": {"agree": 2, "disagree": 0}, "on_each_pair's_order": {"agree": 1, "disagree": 0}, "mean_difference": -0.205, "mean_absolute_difference_as_percent_of_the_mean_size": 8.4, "mean_absolute_difference_in_changes_between_members_as_percent_of_their_mean_size": 4.9}, "PBEsol against r²SCAN": {"on_each_member's_sign": {"agree": 2, "disagree": 0}, "on_each_pair's_order": {"agree": 1, "disagree": 0}, "mean_difference": -0.195, "mean_absolute_difference_as_percent_of_the_mean_size": 8.0, "mean_absolute_difference_in_changes_between_members_as_percent_of_their_mean_size": 1.6}}}, {"quantity": "the fall in the conductivity, as a mean over directions, at 300 K with 1e20 defects per cm³, in per cent", "methods_and_checks": ["Each value is from VASP's force constants in that method, our T-matrix for one defect, and phono3py's Boltzmann equation, with our own sum over the three lowest branches. HSE06 and PBEsol take part of their force constants from r²SCAN, so the three aren't independent. Scattering by free carriers is left out, and for dopants that give them the measured added resistivity is typically four times r²SCAN's. For other impurities r²SCAN's is typically off by a factor of 1.6, either way. Both missed our pass mark of 1.5. Defects nearly always lower the conductivity, so the tally of signs says little here."], "members": [{"member": "H", "note": "It's rough in every method, for a reason that its own record gives.", "r²SCAN": 53.9, "HSE06": 54.0, "PBEsol": 53.9}, {"member": "Li", "r²SCAN": 34.7, "HSE06": 33.9, "PBEsol": 32.5}], "agreement": {"margin": 1.0, "all methods": {"on_each_member's_sign": {"agree": 2, "disagree": 0}, "on_each_pair's_order": {"agree": 1, "disagree": 0}}, "HSE06 against r²SCAN": {"on_each_member's_sign": {"agree": 2, "disagree": 0}, "on_each_pair's_order": {"agree": 1, "disagree": 0}, "mean_difference": -0.35, "mean_absolute_difference_as_percent_of_the_mean_size": 1.0, "mean_absolute_difference_in_changes_between_members_as_percent_of_their_mean_size": 4.7}, "PBEsol against r²SCAN": {"on_each_member's_sign": {"agree": 2, "disagree": 0}, "on_each_pair's_order": {"agree": 1, "disagree": 0}, "mean_difference": -1.1, "mean_absolute_difference_as_percent_of_the_mean_size": 2.5, "mean_absolute_difference_in_changes_between_members_as_percent_of_their_mean_size": 11.5}}}]}